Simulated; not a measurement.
{"formula": "C12H11NO3S2", "space_group": "P-1", "property": "orbital make-up of the electronic states", "method": {"name": "r²SCAN+rVV10, with Löwdin's projections of the states", "program": "our DFT code", "known_error": "In our tests on 61 crystals, our DFT code and VASP agreed within 0.05 eV on a centre and 1 point on a share nine times in ten, but another choice of orbitals often changes a share by 10 to 60% of itself, and typically moves a centre by 0.1 eV, or by 0.3 for an early metal's d and 0.7 for a metal's p."}, "notes": ["Our DFT code projects the states on free atoms' orbitals, made orthogonal by Löwdin's method, and our own script averages over energy, so counts and shares are approximate.", "A shell's centre is the mean energy of the middle 80% of its filled states, over all its element's atoms, and its marks are the means around their 10% and 90% points. Its count includes its share of the bonds, so a formally empty shell has one too.", "Energies are from the valence-band top, and states are counted down to −12 eV. A shell may have gaps between its marks, so its centre is a mean and needn't be a level. Weight in a distant band can pull a mark far out, and the centre too.", "The shares of the highest filled and the lowest empty state are means over any states that are degenerate with them. Those within 0.3 eV can differ, since a flatter band nearby can outweigh that state.", "The rest of the states lies in shells that aren't named, such as most elements' outer s, or in no orbital, as between the atoms."], "caution": "Some of these results are doubtful; see the notes after them.", "values": {"filled_shells": {"C 2p": {"electrons_per_atom": 2.6, "centre_eV": -5.59, "lower_mark_eV": -9.4, "upper_mark_eV": -1.9}, "H 1s": {"electrons_per_atom": 0.6, "centre_eV": -5.7, "lower_mark_eV": -9.6, "upper_mark_eV": -3.3}, "O 2p": {"electrons_per_atom": 4.6, "centre_eV": -3.52, "lower_mark_eV": -6.9, "upper_mark_eV": -0.9}, "N 2p": {"electrons_per_atom": 2.9, "centre_eV": -5.85, "lower_mark_eV": -10.1, "upper_mark_eV": -1.6}, "S 3p": {"electrons_per_atom": 3.8, "centre_eV": -2.79, "lower_mark_eV": -6.4, "upper_mark_eV": -0.3}}, "shares_within_0.3_eV_of_the_valence_band_top_percent": {"S 3p": 51, "C 2p": 31, "O 2p": 9, "N 2p": 4, "H 1s": 3, "the rest": 2}, "shares_within_0.3_eV_of_the_conduction_band_bottom_percent": {"C 2p": 56, "O 2p": 30, "S 3p": 9, "N 2p": 1, "H 1s": 1, "the rest": 2}, "shares_of_the_highest_filled_state_percent": {"S 3p": 55, "C 2p": 28, "O 2p": 8, "H 1s": 3, "N 2p": 3, "the rest": 2}, "shares_of_the_lowest_empty_state_percent": {"C 2p": 57, "O 2p": 32, "S 3p": 8, "H 1s": 1, "the rest": 2}}, "structure": {"cell": {"a": 6.883, "b": 9.501, "c": 9.9, "alpha": 113.36, "beta": 100.55, "gamma": 99.7}, "sites": [["C", "2i", 0.0212, 0.2772, 0.2581], ["C", "2i", 0.2036, 0.9524, 0.3639], ["C", "2i", 0.2055, 0.6759, 0.9291], ["C", "2i", 0.21, 0.245, 0.779], ["C", "2i", 0.2205, 0.1907, 0.901], ["C", "2i", 0.3499, 0.832, 0.8108], ["C", "2i", 0.3841, 0.3317, 0.769], ["C", "2i", 0.396, 0.6959, 0.0184], ["C", "2i", 0.4128, 0.6237, 0.1239], ["C", "2i", 0.4294, 0.2152, -0.0038], ["C", "2i", 0.4541, 0.6593, 0.4657], ["C", "2i", 0.4518, 0.1518, 0.0985], ["H", "2i", 0.0289, 0.3311, 0.3795], ["H", "2i", 0.0477, 0.1601, 0.2272], ["H", "2i", 0.0674, 0.6074, 0.9352], ["H", "2i", 0.1332, 0.3499, 0.2313], ["H", "2i", 0.1328, 0.0489, 0.3738], ["H", "2i", 0.2774, 0.9239, 0.2718], ["H", "2i", 0.2979, 0.5899, 0.4], ["H", "2i", 0.3144, 0.9872, 0.4733], ["H", "2i", 0.3194, 0.0831, 0.1108], ["H", "2i", 0.4951, 0.6475, 0.5716], ["H", "2i", 0.4693, 0.7844, 0.4958], ["O", "2i", 0.0673, 0.1283, 0.9232], ["O", "2i", 0.2649, 0.5301, 0.124], ["O", "2i", 0.3164, 0.8909, 0.7212], ["N", "2i", 0.1828, 0.7415, 0.8318], ["S", "2i", 0.0196, 0.7825, 0.3469], ["S", "2i", 0.3598, 0.4078, 0.6345]], "relaxed_in": "r²SCAN+rVV10", "starting_structure": "a measured one from the Crystallography Open Database"}, "ground_state": {"method": "r²SCAN+rVV10", "program": "our DFT code", "energy_above_hull_meV_per_atom": 232, "magnetic_order": "none"}, "notes_on_the_results": {"notes": ["What a shell has below the lowest energy that is counted, as in the 2s bands of N, O and F, is left out, so its count can be short. That limit may run through a band here, so the marks and centres of N 2p may depend on it.", "The remaining notes are on the crystal's structure and ground state.", "Its volume ends 5% smaller than in the measured structure from which it began. The calculation leaves out thermal and zero-point expansion.", "In our tests on crystals of molecules, so narrow a gap in r²SCAN+rVV10 was typically 25 to 40% narrower than HSE06's, which may itself be too narrow."]}, "run_times": {"this_property": ["Our DFT code, r²SCAN+rVV10 single point with density of states (58 atoms, 36 k-points, 441-point k-mesh for the density of states): 2.8 min on 16 vCPUs (Intel Xeon)."]}}